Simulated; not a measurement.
{"formula": "Ti4CO", "space_group": "I4_1md", "property": "optical response and colour of a metal", "method": {"name": "r²SCAN", "program": "dft", "known_error": "In our tests on 21 metals, its reflectance near 633 nm missed the measured one by 4 percentage points in the median, but by 19 to 28 in copper, TiN and AuAl₂, and in an earlier test by 38 in VN."}, "notes": ["The spectrum is that of independent particles, without local fields or spin–orbit coupling. The free electrons' damping isn't calculated, but taken as 0.1 eV. The transitions between bands are smeared by 0.1 eV, and their lifetimes, which would smooth peaks and dips, are left out.", "A reflectance is a flat surface's at normal incidence, and the colour is that of its mirror reflection in daylight. They and ε are means over polarisations. The film is free-standing and has that mean ε, and the sunlight is AM1.5G. The sphere is far smaller than the wavelength, and a value for a range is a mean over photon energy.", "The lowest plasmon is taken as the first energy at which ε₁ rises through zero with an ε₂ under 2, or under 5 if that zero is sharp. The strongest peak of energy loss can lie far higher. Over 8 eV ε₁ often grazes zero, so the plasmon can be many eV wide, and another zero could have counted. Its energy hasn't been tested against measurement."], "structure": {"cell": {"a": 7.035, "c": 6.112}, "sites": [["Ti", "8b", 0, 0.203, 0], ["Ti", "8b", 0, 0.2043, 0.4949], ["C", "4a", 0, 0, 0.7427], ["O", "4a", 0, 0, 0.2525]], "relaxed_in": "r²SCAN", "starting_structure": "a calculated one from the Open Quantum Materials Database"}, "values": {"unscreened_plasma_energy_of_free_electrons_eV": 2.72, "least_unscreened_plasma_energy_over_polarisations_eV": 2.29, "polarisation_of_plasmon_and_onset": "along c", "lowest_plasmon_eV": 15.71, "interband_onset_eV": null, "reflectance_percent": {"450 nm": 46, "550 nm": 50, "633 nm": 51, "650 nm": 50}, "permittivity_at_633_nm": {"ε1": 4.6, "ε2": 20}, "interband_ε2": {"0.5 eV": 56, "0.75 eV": 31, "1 eV": 26, "1.25 eV": 22, "1.5 eV": 20, "2 eV": 20, "3 eV": 14, "5 eV": 8.2}, "colour_CIELAB": {"L*": 76, "a*": -1, "b*": 4, "C*": 4}, "sunlight_absorbed_by_an_opaque_piece_percent": 47, "daylight_through_a_10_nm_film_percent": 24, "width_of_hyperbolic_range_eV": 0.0, "absorption_of_a_small_sphere_in_water_um2_per_um3": {"400 to 700 nm": 15, "700 to 1350 nm": 6.0}, "mean_interband_ε2_from_800_to_2500_nm": 28}, "ground_state": {"method": "r²SCAN", "program": "dft", "energy_above_hull_meV_per_atom": 2, "magnetic_order": "none"}, "notes_on_the_results": {"notes": ["The free electrons' plasma energy is 2.72 eV (2.3 across c and 3.4 along c). The plasmon is given for light polarised along c, where the crystal conducts best. That polarisation's ε₁ first rises through zero at 1.48 eV, but with an ε₂ of 16 that is too damped to count as a plasmon. The lowest zero that is sharp, or has little loss, is the plasmon at 15.71 eV.", "For light polarised along c, the ε₂ of the transitions between bands is already over 1 at 0.3 eV, the lowest energy that is looked at, so no onset is given. A clear window, in which it stays under 1 just above the plasmon, is looked for only where the plasmon lies under 5 eV.", "At 633 nm, depending on the polarisation, it reflects 53% across c and 46% along c, a contrast of 7 points.", "The absorption of a small sphere of it in water has no strong, clear peak between 0.5 and 5 eV, but rises to 64 μm² per μm³ by 5 eV. The sphere's plasmon needs ε₁ near −3.5 and a small ε₂.", "From 2.55 eV to 3.74 eV, ε₁ is negative for one polarisation and positive for another, and that is the widest of several such stretches. But to count as hyperbolic it has to be larger in size than ε₂ in both, and no such range is 0.05 eV wide. Within that stretch it comes nearest at 3.16 eV, where ε is −1.7 + 13i across c and 4.4 + 11i along c."]}, "run_times": {"this_property": ["r²SCAN single point with independent-particle optics (12 atoms, 360 k-points, 89 empty bands): 33 min on 4 vCPUs (AMD EPYC)."]}}